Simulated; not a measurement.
{"formula": "SrAl12O19", "space_group": "P6_3/mmc", "property": "pair of antisites", "of": {"defect": "Al and Sr on each other's sites", "ends_as": "another defect, in which an exchanged atom lies far from the site that it was given", "charge": 0}, "method": {"name": "r²SCAN supercell, relaxed in a fixed cell", "program": "dft", "known_error": "It wasn't checked against measurement; in seven tests a larger cell changed it by up to 0.34 eV, and may change it by more where the two atoms aren't neighbours or leave their sites."}, "notes": ["Two nearby atoms of unlike elements, from among Al and Sr, were exchanged in a supercell of 192 atoms that repeats every 9.7 Å, and all atoms were relaxed in the fixed cell.", "Only the neutral defect was calculated, though in a crystal with a gap a charged one may cost less.", "An element's sites are numbered in the order in which the structure lists them.", "The remaining notes are on the crystal's structure and ground state.", "The gap in r²SCAN is typically 20 to 30% too narrow, by our tests."], "structure": {"cell": {"a": 5.572, "c": 21.923}, "sites": [["Sr", "2c", "1/3", "2/3", 0.25], ["Al", "2a", 0, 0, 0], ["Al", "2b", 0, 0, 0.25], ["Al", "4f", "1/3", "2/3", 0.5284], ["Al", "4f", "1/3", "2/3", 0.6906], ["Al", "12k", 0.1682, 0.3364, 0.1088], ["O", "4e", 0, 0, 0.1495], ["O", "4f", "1/3", "2/3", 0.0543], ["O", "6h", 0.8184, 0.6368, 0.25], ["O", "12k", 0.1548, 0.3096, 0.552], ["O", "12k", 0.4976, 0.9952, 0.1482]], "relaxed_in": "r²SCAN", "starting_structure": "a calculated one from the Materials Project"}, "values": {"energy_to_exchange_two_nearby_atoms_eV": 6.65}, "ground_state": {"method": "r²SCAN", "program": "dft", "energy_above_hull_meV_per_atom": 0, "magnetic_order": "none"}, "notes_on_the_results": {"notes": ["The cheapest pair is Al3–Sr (6.10 Å), whose exchange takes 6.65 eV.", "The exchanged Al ends 1.1 Å from the site that it was given, so the energy is that of what the swap turns into, and not of a plain pair of antisites. The distances that shorten by 0.4 Å or more, to under 3.6 Å, are 1 Al–O from 2.74 to 1.79 Å, 2 Al–O from 2.79 to 1.92 Å, 2 Al–O from 2.74 to 2.10 Å, 3 Al–Al from 3.48 to 2.76 Å, 1 Al–Al from 3.48 to 3.06 Å, 1 Al–O from 4.29 to 3.22 Å and 4 more, which may include new bonds. One Al atom moves by 1.1 Å.", "The crystal's gap in r²SCAN is 5.56 eV, and the swap leaves 2.0 empty states in it, about 4.4 eV above the valence band.", "The swap is set against the supercell relaxed without it, which lies 0.09 eV under the undistorted crystal. A learned potential (PET-OMat) gave DFT its first guesses. It also pushed the atoms around this pair to look for other minima, and the lowest that it reached in that way led DFT to the form that counts. Also relaxed: Al3–Sr (5.83 Å) from its first guess, 0.34 eV higher; Al3–Sr (5.83 Å) from a pushed guess, 0.45 eV higher; Al3–Sr (6.10 Å) from its first guess, 0.59 eV higher. Further pairs were relaxed only with that potential, which puts Al2–Sr (3.22 Å), Al4–Sr (3.47 Å) and Al1–Sr (6.36 Å) higher, though it can misrank them, but can't rule out Al5–Sr (3.48 Å)."]}, "run_times": {"this_property": ["Choice of a supercell: 2 s on 16 vCPUs (AMD EPYC).", "The learned potential PET-OMat, relaxations of a supercell with an antisite pair (192 atoms, 6 defect positions): 5.9 min on 16 vCPUs (AMD EPYC).", "r²SCAN relaxation in a fixed cell, 5 runs (192 atoms, 4 k-points): from 31 s (6 steps) to 72 s (11 steps) on 16 vCPUs (AMD EPYC), summing to 4.7 min.", "r²SCAN single point, 11 runs: from 11 s (64 atoms, 54 k-points) to 2.2 min (192 atoms, 18 k-points) on 16 vCPUs (AMD EPYC), summing to 11 min.", "r²SCAN single point (64 atoms, 12 k-points): 10 s on 4 vCPUs (AMD EPYC).", "Together these used 5.8 vCPU-hours.", "Its runs, timed or not, include those on the perfect crystal."]}}